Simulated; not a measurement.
{"formula": "U4FeGa12", "space_group": "Im-3m", "property": "phonon spectrum", "method": {"name": "harmonic phonons by finite displacements in r²SCAN", "program": "The DFT code for the forces and phonopy 4.13 for the interpolation, with our own scripts for the force constants and sums", "known_error": "In our tests on crystals that r²SCAN makes magnetic metals, the highest optical frequency at Γ, without any longitudinal shift, was typically 4% from the measured one and at worst 19% (12 crystals), but it gave a stable ferromagnet (hcp Co) a large imaginary mode in two programs."}, "notes": ["The force constants are from frozen waves at 3 distinct wavevectors, on a superlattice that is at least 14 Å across.", "Its magnetic state has less symmetry than its space group, as has any distortion that comes with it, which can split modes, and where it makes two kinds of one named point, the softer is listed.", "The electrons are smeared by 0.15 eV, which weakens any anomaly that comes from the Fermi surface.", "The sums over the modes are given whether or not the crystal survives to each temperature, and leave out anharmonicity, thermal expansion, the electrons' part and the spins' part.", "The k-points can move a metal's low modes far: in our tests a denser mesh raised one by half in one metal, and made a large imaginary one real in another.", "An instability that the Fermi surface causes between the calculated wavevectors could be missed, as could a weak one to a uniform strain.", "The Debye temperature is that of a Debye spectrum with the same mean frequency, and can lie far from the usual one, which rests on the sound waves.", "The dispersion's lines are in the reciprocal axes of the conventional cell, and run from Γ up to the wave that doubles the primitive cell. A point with * is interpolated, which is least sure for the lowest branches, and can make a real mode imaginary.", "The vibrations are calculated without spin–orbit coupling, which can shift them with such heavy atoms.", "The remaining notes are on the crystal's structure and ground state.", "A partly filled 5f shell has several states in r²SCAN, and a calculation can end in one that is up to 0.1 eV per atom above the lowest, with another gap and another ranking of the magnetic orders. In our tests, r²SCAN's volumes for metals with moments on uranium ran from 4% too small to 7% too large.", "DFT can miss strong correlation in the 5f bands of uranium, so the real states at the Fermi level may be quite different.", "r²SCAN can give a metal moments that are too large, or that the real one lacks, and can choose the wrong order."], "caution": "The crystal's structure or ground state is in some doubt; see the notes after the results.", "structure": {"cell": {"a": 8.577}, "sites": [["U", "8c", 0.25, 0.25, 0.25], ["Fe", "2a", 0, 0, 0], ["Ga", "12d", 0.25, 0, 0.5], ["Ga", "12e", 0.2854, 0, 0]], "relaxed_in": "r²SCAN", "starting_structure": "a calculated one from the Materials Project"}, "values": {"has_imaginary_modes": false, "highest_frequency_cm-1": 249, "optical_frequencies_at_gamma_cm-1": [77, 77, 77, 89, 89, 89, 96, 105, 105, 108, 111, 111, 111, 115, 115, 115, 121, 121, 134, 134, 134, 139, 139, 139, 147, 147, 147, 161, 161, 161, 162, 162, 162, 165, 174, 174, 174, 175, 175, 177, 177, 177, 186, 186, 186, 247, 247, 247], "frequencies_at_zone_boundary_cm-1": {"N": [59, 60, 64, 71, 80, 80, 83, 83, 87, 91, 91, 97, 102, 103, 105, 106, 109, 113, 114, 118, 136, 137, 140, 141, 142, 143, 145, 146, 149, 151, 152, 154, 156, 158, 167, 167, 170, 171, 172, 173, 174, 174, 177, 181, 181, 185, 186, 187, 248, 248, 249], "H": [64, 64, 64, 81, 81, 81, 92, 92, 92, 93, 93, 93, 100, 100, 101, 101, 101, 106, 116, 118, 118, 139, 139, 139, 144, 144, 144, 155, 155, 155, 160, 160, 160, 161, 161, 161, 163, 163, 163, 174, 174, 174, 181, 181, 181, 192, 192, 192, 248, 248, 248]}, "dispersion_cm-1": {"(ζ, 0, 0)": {"ζ = 0": [0, 0, 0, 77, 77, 77, 89, 89, 89, 95, 105, 105, 108, 111, 111, 111, 115, 115, 115, 121, 121, 134, 134, 134, 139, 139, 139, 147, 147, 147, 161, 161, 161, 162, 162, 162, 165, 174, 174, 174, 175, 175, 177, 177, 177, 186, 186, 186, 247, 247, 247], "ζ = 1/2*": [50, 50, 73, 73, 75, 83, 86, 87, 87, 90, 97, 98, 100, 104, 104, 105, 110, 110, 110, 114, 130, 136, 139, 139, 143, 143, 148, 148, 151, 152, 153, 157, 157, 164, 164, 165, 167, 171, 172, 172, 173, 176, 181, 182, 182, 183, 186, 186, 248, 248, 249], "ζ = 1": [64, 64, 64, 81, 81, 81, 92, 92, 92, 93, 93, 93, 100, 100, 101, 101, 101, 106, 116, 118, 118, 139, 139, 139, 144, 144, 144, 155, 155, 155, 160, 160, 160, 161, 161, 161, 163, 163, 163, 174, 174, 174, 181, 181, 181, 192, 192, 192, 248, 248, 248]}, "(ζ, ζ, 0)": {"ζ = 0": [0, 0, 0, 77, 77, 77, 89, 89, 89, 95, 105, 105, 108, 111, 111, 111, 115, 115, 115, 121, 121, 134, 134, 134, 139, 139, 139, 147, 147, 147, 161, 161, 161, 162, 162, 162, 165, 174, 174, 174, 175, 175, 177, 177, 177, 186, 186, 186, 247, 247, 247], "ζ = 1/4*": [34, 36, 58, 74, 75, 80, 83, 87, 92, 94, 95, 100, 103, 103, 110, 111, 112, 112, 116, 118, 124, 136, 138, 138, 139, 140, 146, 148, 149, 149, 157, 157, 159, 164, 165, 169, 169, 170, 171, 173, 175, 175, 176, 179, 181, 185, 185, 187, 247, 248, 248], "ζ = 1/2": [59, 60, 64, 71, 80, 80, 83, 83, 87, 91, 91, 97, 102, 103, 105, 106, 109, 113, 114, 118, 136, 137, 140, 141, 142, 143, 145, 146, 149, 151, 152, 154, 156, 158, 167, 167, 170, 171, 172, 173, 174, 174, 177, 181, 181, 185, 186, 187, 248, 248, 249]}, "(ζ, ζ, ζ)": {"ζ = 0": [0, 0, 0, 77, 77, 77, 89, 89, 89, 95, 105, 105, 108, 111, 111, 111, 115, 115, 115, 121, 121, 134, 134, 134, 139, 139, 139, 147, 147, 147, 161, 161, 161, 162, 162, 162, 165, 174, 174, 174, 175, 175, 177, 177, 177, 186, 186, 186, 247, 247, 247], "ζ = 1/2*": [65, 65, 65, 72, 72, 72, 74, 74, 87, 87, 87, 103, 103, 103, 107, 119, 119, 119, 129, 129, 129, 140, 140, 140, 140, 140, 140, 142, 146, 146, 153, 156, 156, 156, 162, 162, 162, 166, 166, 175, 175, 175, 178, 186, 186, 186, 188, 188, 248, 248, 248], "ζ = 1": [64, 64, 64, 81, 81, 81, 92, 92, 92, 93, 93, 93, 100, 100, 101, 101, 101, 106, 116, 118, 118, 139, 139, 139, 144, 144, 144, 155, 155, 155, 160, 160, 160, 161, 161, 161, 163, 163, 163, 174, 174, 174, 181, 181, 181, 192, 192, 192, 248, 248, 248]}}, "density_of_states": {"bin_width_cm-1": 20, "percent_of_modes": [0, 1, 2, 8, 13, 15, 9, 18, 19, 10, 0, 0, 6]}, "mean_frequency_cm-1": 139, "mean_frequency_by_element_cm-1": {"U": 107, "Fe": 200, "Ga": 144}, "debye_temperature_of_the_mean_frequency_K": 266, "widest_gap_cm-1": 55, "branch_groups": [{"branches": 48, "range_cm-1": [0, 192], "kinetic_energy_percent": {"Ga": 73, "U": 25}}, {"branches": 3, "range_cm-1": [247, 249], "kinetic_energy_percent": {"Fe": 67, "Ga": 33}}], "zero_point_energy_meV_per_atom": 25.8, "vibrational_free_energy_meV_per_atom": {"50 K": 25, "100 K": 21, "200 K": -1, "298 K": -34, "600 K": -180, "1000 K": -433}, "vibrational_entropy_J_per_K_mol_atoms": {"50 K": 3.9, "100 K": 13.3, "200 K": 27.7, "298 K": 37.1, "600 K": 54.1, "1000 K": 66.8}, "isochoric_heat_capacity_J_per_K_mol_atoms": {"50 K": 8.8, "100 K": 17.9, "200 K": 22.8, "298 K": 23.9, "600 K": 24.7, "1000 K": 24.9}, "isochoric_specific_heat_at_298_K_J_per_g_K": 0.221, "mean_on_site_force_constant_N_per_m": {"U": 184, "Fe": 148, "Ga": 91}, "rms_displacement_along_one_axis_at_298_K_Å": {"U": 0.065, "Fe": 0.081, "Ga": 0.085}, "rms_displacement_along_one_axis_at_0_K_Å": {"U": 0.028, "Fe": 0.043, "Ga": 0.043}}, "ground_state": {"method": "r²SCAN", "program": "dft", "energy_above_hull_meV_per_atom": 0, "magnetic_order": "antiferromagnetic"}, "notes_on_the_results": {"notes": ["The zone's boundary is listed only where a wave doubles the cell. The softest mode there has 58% of its kinetic energy on U and 42% on Ga, and moves the atoms mostly across the wavevector.", "The forces are those of its calculated antiferromagnetic order at 0 K.", "The remaining notes are on the crystal's structure and ground state.", "The ground state's moments on uranium are the spins alone, without the orbital moments that spin–orbit coupling brings. The real moments on uranium, and their order, may be quite different, and in many such metals they vanish."]}, "run_times": {"this_property": ["r²SCAN single point, 10 runs (34 atoms, 128 k-points, spin-polarised): 5.1 to 46 min each on 16 vCPUs (Intel Xeon), summing to 3.6 h.", "r²SCAN single point, 15 runs (68 atoms, 64 k-points, spin-polarised): 24 to 42 min each on 32 vCPUs (Intel Xeon), summing to 8.2 h.", "phonopy, phonon spectrum and thermal properties from given force constants (17 atoms): 1 s on 4 vCPUs (AMD EPYC).", "phonopy, phonon density of states from given force constants (17 atoms): 1 s on 4 vCPUs (AMD EPYC).", "phonopy, phonon dispersion from given force constants (17 atoms): 1 s on 4 vCPUs (AMD EPYC).", "Together these used 319 vCPU-hours."]}}